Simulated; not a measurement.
{"film": "amorphous LaAlO₃", "gas": "H₂", "method": "Plane-wave PAW DFT in VASP 6.6.1, at Γ, in fixed periodic cells with one neutral molecule or atom of the gas. The learned potential PET-MAD-S 1.6, with D3, proposed the sites and paths, and chose the optimiser's steps. Any structure here was then relaxed on r²SCAN+rVV10's own forces, with a cutoff of 400 eV and VASP's standard PAW datasets for most non-metals. Those settings also gave the vibrations, and leave multiple bonds such as N₂'s about 1% too long. Energies are single points at those structures, with more accurate datasets and a cutoff of 600 eV, in r²SCAN+rVV10, rev-vdW-DF2, PBE0-D3(BJ) and r²SCAN. The last lacks long-range dispersion, and any of them may prefer another site or path than the first's. Spin is assumed to be absent. Energies have no zero-point or thermal term, unless they say so.", "cells": "The film is modelled by 6 periodic cells, with no surface, which were chosen from 8 for a low energy and a wide gap. First the learned potential PET-MAD-S 1.6 quenched them from the melt at a median of about 60 K/ps, with springs to keep hot anions from pairing. r²SCAN, in an earlier build of our DFT code, then aged each by keeping whichever of over 100 local disturbances lowered it, and r²SCAN+rVV10 relaxed it to zero stress. This case tried 5 of them, with their atoms relaxed again in VASP.", "check_against_measurements": "This case has no verdict of its own. r²SCAN+rVV10's medians, with zero-point energy, were compared with measurements by marks that were set beforehand. For He, Ne, H₂, O₂, Ar and N₂ in plain, melt-quenched amorphous SiO₂ they're 0.07 eV from silica glass's heats of solution on average, and five bind too strongly. That passes the mark of 0.1 eV, but is 64% of their mean size, so it shows little more than that they're small. SiO₂ of ordinary density that was built by bond switching does the same.", "known_errors": "These are in r²SCAN+rVV10, with percentages of the values' mean size. A case's cells scatter by 0.12 eV (33%) on average, as a standard deviation, so a median of five is itself rough. In cells of 22 films, nearly all of light elements, eight k-points, relaxing at the final settings, or single points in a second code (our DFT code) each moved the value by at most 0.006 eV (under 2%) on average, as did eight copies of the cell with one molecule, in the learned potential. A harder search from another seed found a site more than 0.05 eV lower in 1 of 30 cells, by 0.38 eV (57% of that one).", "film_alone": {"atoms_in_a_cell": {"Al": 21, "La": 21, "O": 63}, "density_g_per_cm3": 4.96, "median_gap_at_Γ_eV": {"r²SCAN+rVV10": 4.14, "rev-vdW-DF2": 3.63, "PBE0-D3(BJ)": 6.0, "r²SCAN": 4.22}}, "definitions": "A cell's energy of solution is that of moving one molecule or atom from the vacuum to the lowest site found in that cell, and is negative where it binds. The gas has to stay whole, with no new covalent bond, though it may bind to a metal's ion, and H₂O, NH₃, HF and H₂ to any cation. The potential relaxed it from dozens of starts in each cell, and r²SCAN+rVV10 from the lowest few of those. A real film also has rare sites that cells so small lack, which could hold the first of a gas more tightly. The gas's vibrations are harmonic, with the film held. One whose force constant is negative or under 0.05 eV/Å² is listed as soft, and is raised to that wherever it's used. The film's strain energy is that of its atoms as they stand, with the gas taken away, minus the relaxed film's. Two of the film's atoms count as bonded up to 0.33 Å beyond their covalent radii's sum, but not a metal to a metal, Si or Ge, nor two cations that only share an edge. A bond is listed as broken or made only if their distance also changes by more than 0.5 Å.", "cells_with_a_value": 5, "doubts": ["Some of these results are doubtful; see the notes after them."], "free_gas_in_r²SCAN+rVV10": {"bonds_Å": [0.742], "wavenumbers_per_cm": [4400]}, "median_energy_of_solution_eV": {"r²SCAN+rVV10": -0.01, "rev-vdW-DF2": 0.03, "PBE0-D3(BJ)": -0.04, "r²SCAN": 0.11}, "methods_with_dispersion_agree": {"on_the_sign": false, "spread_eV": 0.07}, "r²SCAN+rVV10's_median_with_the_gas's_zero-point_energy_eV": 0.13, "by_cell": {"cell 1": {"energy_above_the_free_gas_eV": {"r²SCAN+rVV10": 0.08, "rev-vdW-DF2": 0.15, "PBE0-D3(BJ)": 0.05, "r²SCAN": 0.21}, "r²SCAN+rVV10": {"zero-point_energy_above_the_free_gas's_eV": 0.16, "gas's_wavenumbers_per_cm": [160, 410, 480, 740, 1020, 4100], "gas's_bonds_Å": [0.759], "nearest_contacts_Å": "H···O 2.29, H···O 2.31, H···La 2.49, H···Al 2.52, H···La 2.53, H···O 2.55", "gas's_Bader_charge": -0.03, "from_its_centre_to_the_untouched_film's_nearest_atom_Å": 2.4, "film's_largest_move_Å": "O 0.18", "film's_strain_energy_eV": 0.06, "film's_bonds_changed": "none", "gas's_atoms_from_its_centre_Å": "H 0.04 -0.30 0.22; H -0.04 0.30 -0.22", "film's_atoms_within_4_Å_of_that_centre": "La -2.41 -0.68 0.45; O 0.60 1.00 -2.33; O -0.22 2.55 -0.63; O 1.93 1.72 0.55; La 2.49 -0.92 0.35; O -2.18 0.73 -1.55; Al 1.52 2.05 -1.16; O 1.17 -0.18 2.55; O 1.72 -1.66 -1.57; O -1.62 -2.38 -0.82; La -0.12 2.20 2.11; La -0.39 -1.50 -2.64; O 0.97 -2.59 1.35; Al -1.02 1.95 -2.24; Al 0.27 -1.71 2.66; O -1.42 -1.29 2.53; O -2.33 1.63 1.47; O 3.30 1.38 -1.72"}}, "cell 2": {"energy_above_the_free_gas_eV": {"r²SCAN+rVV10": 0.06, "rev-vdW-DF2": 0.13, "PBE0-D3(BJ)": -0.01, "r²SCAN": 0.17}, "r²SCAN+rVV10": {"zero-point_energy_above_the_free_gas's_eV": 0.17, "gas's_wavenumbers_per_cm": [270, 380, 630, 770, 980, 4060], "gas's_bonds_Å": [0.762], "nearest_contacts_Å": "H···O 2.18, H···O 2.54, H···La 2.60, H···O 2.60, H···La 2.65, H···O 2.66", "gas's_Bader_charge": -0.02, "from_its_centre_to_the_untouched_film's_nearest_atom_Å": 2.38, "film's_largest_move_Å": "La 0.16", "film's_strain_energy_eV": 0.06, "film's_bonds_changed": "none", "gas's_atoms_from_its_centre_Å": "H -0.12 0.02 0.36; H 0.12 -0.02 -0.36", "film's_atoms_within_4_Å_of_that_centre": "O 0.29 -0.83 2.32; La 0.65 2.50 -0.03; La 0.63 -2.52 0.36; O -1.10 -2.10 -1.13; O -1.54 2.19 -0.20; La -2.68 0.10 -1.03; O 1.65 -1.63 -1.71; O -2.62 -0.43 1.36; O 2.51 1.19 -1.22; Al 1.97 -0.52 2.52; O 2.57 0.93 1.75; O -1.41 0.46 -3.05; Al 2.90 -0.45 -1.79; La -0.12 -1.57 -3.29; Al -2.50 0.81 2.62; O -1.31 2.17 2.72; O 0.04 2.83 -2.56; O 2.88 -1.88 1.88"}}, "cell 3": {"energy_above_the_free_gas_eV": {"r²SCAN+rVV10": -0.02, "rev-vdW-DF2": 0.03, "PBE0-D3(BJ)": -0.08, "r²SCAN": 0.1}, "r²SCAN+rVV10": {"zero-point_energy_above_the_free_gas's_eV": 0.11, "gas's_wavenumbers_per_cm": [200, 290, 360, 500, 620, 4240], "gas's_bonds_Å": [0.752], "nearest_contacts_Å": "H···O 2.28, H···O 2.44, H···O 2.62, H···O 2.84, H···La 2.90, H···O 2.91", "gas's_Bader_charge": -0.03, "from_its_centre_to_the_untouched_film's_nearest_atom_Å": 2.44, "film's_largest_move_Å": "O 0.11", "film's_strain_energy_eV": 0.03, "film's_bonds_changed": "none", "gas's_atoms_from_its_centre_Å": "H -0.06 0.37 -0.03; H 0.06 -0.37 0.03", "film's_atoms_within_4_Å_of_that_centre": "O 1.18 2.11 -0.82; O -0.46 -2.71 -0.43; O -2.08 -0.40 -1.88; O 2.45 -1.33 0.50; O -2.74 -0.61 0.77; La 2.79 0.89 0.38; O -0.84 -0.16 2.85; Al -0.70 -0.76 -2.95; Al -2.29 0.55 2.10; La -1.13 -2.41 1.72; O -2.12 2.16 1.46; O 1.06 -0.71 -3.13; La 2.12 -2.31 -1.52; Al 0.76 3.50 0.11; O -2.18 2.46 -1.60; Al -3.62 -0.08 -0.81; Al 0.69 -0.65 3.60; O 0.44 3.27 1.78; O 2.11 0.31 3.15; Al -2.95 2.64 0.00; O -0.95 0.82 -3.76; O 0.86 -2.34 3.12"}}, "cell 4": {"energy_above_the_free_gas_eV": {"r²SCAN+rVV10": -0.06, "rev-vdW-DF2": -0.01, "PBE0-D3(BJ)": -0.12, "r²SCAN": 0.06}, "r²SCAN+rVV10": {"zero-point_energy_above_the_free_gas's_eV": 0.14, "gas's_wavenumbers_per_cm": [350, 400, 460, 550, 800, 4150], "gas's_bonds_Å": [0.758], "nearest_contacts_Å": "H···O 2.27, H···O 2.33, H···O 2.51, H···O 2.63, H···O 2.76, H···La 2.77", "gas's_Bader_charge": -0.02, "from_its_centre_to_the_untouched_film's_nearest_atom_Å": 2.58, "film's_largest_move_Å": "O 0.14", "film's_strain_energy_eV": 0.02, "film's_bonds_changed": "none", "gas's_atoms_from_its_centre_Å": "H 0.37 -0.04 0.05; H -0.37 0.04 -0.05", "film's_atoms_within_4_Å_of_that_centre": "O -2.08 1.28 -0.87; O 2.17 -1.43 -0.50; O 2.07 1.77 0.44; La -0.61 -1.17 2.44; O -1.61 0.72 2.17; O -0.69 -2.20 -1.61; La -0.44 2.80 -0.16; Al 0.96 -2.54 -1.13; O 1.70 -0.96 2.70; O 1.70 1.63 -2.49; La 3.49 -0.21 1.04; La -2.81 -0.83 -2.22; Al 2.70 2.33 -1.14; O -2.16 -2.86 1.33; Al 2.14 2.56 2.01; O 0.57 3.27 2.04; La 2.58 -0.56 -2.95"}}, "cell 5": {"energy_above_the_free_gas_eV": {"r²SCAN+rVV10": -0.01, "rev-vdW-DF2": 0.03, "PBE0-D3(BJ)": -0.04, "r²SCAN": 0.11}, "r²SCAN+rVV10": {"zero-point_energy_above_the_free_gas's_eV": 0.14, "gas's_wavenumbers_per_cm": [200, 440, 460, 670, 740, 4100], "gas's_bonds_Å": [0.76], "nearest_contacts_Å": "H···O 2.10, H···O 2.32, H···La 2.78, H···O 2.89, H···O 2.93, H···La 2.99", "gas's_Bader_charge": -0.03, "from_its_centre_to_the_untouched_film's_nearest_atom_Å": 2.34, "film's_largest_move_Å": "O 0.21", "film's_strain_energy_eV": 0.06, "film's_bonds_changed": "none", "gas's_atoms_from_its_centre_Å": "H -0.17 0.34 0.03; H 0.17 -0.34 -0.03", "film's_atoms_within_4_Å_of_that_centre": "O -1.39 1.77 0.97; O 1.27 -1.70 1.49; La -0.08 0.31 -2.74; O -2.23 -0.46 -1.83; La -2.93 -0.58 0.65; La 1.78 0.25 2.56; O 1.55 -1.23 -2.46; O 3.20 0.39 0.06; O 1.45 2.43 1.76; La 2.77 -1.89 -0.43; Al -0.26 2.96 1.64; O 1.05 2.49 -2.06; O -1.71 -2.27 1.96; Al 0.02 -2.77 2.10; Al -2.44 2.70 -0.11; O -0.82 -3.03 -1.84; O -1.66 2.85 -1.70; Al -2.33 -2.20 -1.98; O -0.16 -0.10 3.89; Al -0.07 3.68 -1.42"}}}, "notes_on_the_results": {"doubts": ["In cell 2, 1 of r²SCAN+rVV10's relaxations to a site didn't converge, so a lower site may have been missed.", "At cell 3's lowest site, the relaxation stopped at its limit, with forces of up to 0.04 eV/Å."]}, "run_times": ["r²SCAN+rVV10 relaxation and vibrations of the free gas, in VASP (2 atoms): 198 s on 16 vCPUs (AMD EPYC).", "single points in r²SCAN+rVV10, then rev-vdW-DF2, then r²SCAN, then PBE0-D3(BJ), in VASP, 16 runs (2 to 107 atoms): 162 to 9,755 s each on 16 vCPUs (AMD EPYC, Intel Xeon).", "r²SCAN+rVV10 relaxation of the film alone, in VASP, 10 runs (105 atoms): 484 to 6,739 s each on 16 vCPUs (AMD EPYC, Intel Xeon).", "the search for sites and paths with the learned potential PET-MAD-S 1.6, 5 runs (107 atoms): 3,345 to 10,772 s each on 16 vCPUs (AMD EPYC, Intel Xeon).", "r²SCAN+rVV10 relaxation of the gas at a site, in VASP, 20 runs (107 atoms): 379 to 3,597 s each on 16 vCPUs (AMD EPYC, Intel Xeon).", "r²SCAN+rVV10 search for the saddle at a top, in VASP, 36 runs (107 atoms): 583 to 13,044 s each on 16 vCPUs (AMD EPYC, Intel Xeon).", "r²SCAN+rVV10 relaxations from both sides of the highest top, in VASP, 5 runs (107 atoms): 1,478 to 4,346 s each on 16 vCPUs (AMD EPYC, Intel Xeon).", "single points in r²SCAN+rVV10, in VASP, 10 runs (105 atoms): 675 to 5,273 s each on 16 vCPUs (AMD EPYC, Intel Xeon).", "r²SCAN+rVV10 vibrations of the gas in the held film, in VASP, 10 runs (107 atoms): 1,061 to 1,688 s each on 16 vCPUs (AMD EPYC, Intel Xeon)."]}